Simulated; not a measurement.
{"formula": "Sc3Mg", "space_group": "P4/mmm", "property": "relaxed structure and formation energy", "method": {"name": "r²SCAN", "program": "dft", "known_error": "On alloys and other crystals with few anions or none in our tests, it missed measured formation enthalpies by 0.05 eV per atom and volumes by 1.5% on average. Its competing phases and elements may have used any of our builds. Put on one zero, their energies agreed within 0.13 meV per atom in nine of ten, but about one magnetic run in fifty ended in another state."}, "notes": ["A learned potential took the relaxation's first steps, and DFT finished it. No distortion of lower symmetry was looked for, except any that an order of spins or orbitals brings, so the crystal may be unstable against one.", "The hull is built from a list of measured and predicted phases of these elements, in the same method. Most of those were relaxed by a learned potential and then loosely by DFT, which in a few left the potential's cell as it was.", "In our tests the cohesive energies of 22 transition metals missed by 0.4 eV per atom on average, and a compound carries its elements' errors in proportion.", "The states at the Fermi level are averaged over about 0.1 eV.", "A label such as Sc1 counts that element's sites, in the structure's order.", "The formation energy is relative to hcp Sc (ferromagnetic in r²SCAN, unlike the real metal; the moments lower that metal by about 40 meV per Sc atom) and hcp Mg.", "r²SCAN can give a metal moments that are too large, or that the real one lacks, and can choose the wrong order."], "values": {"formation_energy_eV_per_atom": 0.002, "energy_above_hull_meV_per_atom": 23, "cohesive_energy_eV_per_atom": 3.45, "band_gap_eV": 0.0, "states_at_fermi_level_per_eV_per_atom": 0.69, "unenhanced_sommerfeld_coefficient_mJ_per_K2_per_mol_of_atoms": 1.62, "density_g_per_cm3": 2.7, "volume_Å3_per_atom": 24.45, "magnetic_order": "ferromagnetic", "kind_of_order_is_decided_in_this_method": true, "net_moment_μB_per_formula_unit": 2.02, "dimensions_of_bonding": 3, "is_polar": false, "nearest_neighbours_Å": {"Sc–Mg": 3.2, "Sc–Sc": 3.25}, "neighbours": {"Sc1": "12 Sc (8 at 3.25 and 4 at 3.33 Å) [cuboctahedron]", "Sc2": "4 Mg at 3.20 Å and 8 Sc (4 at 3.25 and 4 at 3.33 Å) [cuboctahedron]", "Mg": "8 Sc at 3.20 Å and 4 Mg at 3.33 Å [cuboctahedron]"}, "lowest_mixture_of_other_formulas": [{"formula": "Sc4Mg3", "space_group": "I4/mmm", "share_of_atoms": 0.583, "formation_energy_eV_per_atom": -0.036, "structure_is_from": "Alexandria"}, {"formula": "Sc", "share_of_atoms": 0.417}], "energy_above_that_mixture_meV_per_atom": 23}, "structure": {"cell": {"a": 3.333, "c": 8.806}, "sites": [["Sc", "1a", 0, 0, 0], ["Sc", "2h", 0.5, 0.5, 0.2547], ["Mg", "1b", 0, 0, 0.5]], "relaxed_in": "r²SCAN", "before_relaxation": {"source": "a calculated one from the Alexandria database", "space_group": "P4/mmm", "cell": {"a": 3.279, "c": 8.954}, "sites": [["Sc", "1a", 0, 0, 0], ["Sc", "2h", 0.5, 0.5, 0.2504], ["Mg", "1b", 0, 0, 0.5]]}}, "notes_on_the_results": {"notes": ["Learned potentials relaxed some other structures of this formula and put them higher, and DFT didn't calculate them, so one may still be lower. The nearest are in space groups P-6m2 and Imm2, and are estimated to lie about 30 and 35 meV per atom higher.", "The relaxed crystal is itself among the listed phases, one from Alexandria."]}, "run_times": {"relaxation_and_ground_state": ["The learned potential PET-MAD, first guess at the structure, which DFT may not use (4 atoms): 11 s on 4 vCPUs (AMD EPYC).", "r²SCAN single point, 15 runs: from 5 s (4 atoms, 324 k-points, light settings) to 27 s (8 atoms, 192 k-points, spin-polarised, light settings) on 4 vCPUs (AMD EPYC), summing to 3.4 min.", "r²SCAN single point, 4 runs (spin-polarised): from 10 s (8 atoms, 200 k-points, light settings) to 42 s (8 atoms, 1,176 k-points) on 16 vCPUs (AMD EPYC), summing to 77 s.", "r²SCAN relaxation (4 atoms, 384 k-points, spin-polarised, 6 steps): 24 s on 4 vCPUs (AMD EPYC).", "r²SCAN relaxation, 3 runs (spin-polarised): from 19 s (4 atoms, 2,250 k-points, 4 steps) to 62 s (8 atoms, 1,176 k-points, 5 steps) on 16 vCPUs (AMD EPYC), summing to 1.7 min.", "r²SCAN single point with band energies (4 atoms, 2,352 k-points, bands at 205 k-points, spin-polarised): 15 s on 16 vCPUs (AMD EPYC).", "Together these used 67 vCPU-minutes."]}}